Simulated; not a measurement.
{"formula": "Cd3O2S", "space_group": "Cc", "property": "relaxed structure and formation energy", "method": {"name": "r²SCAN", "program": "dft", "known_error": "On oxides and halides in our tests, it missed measured formation enthalpies by 0.07 eV per atom and volumes by 1% on average. Its competing phases and elements may have used any of our builds. Put on one zero, their energies agreed within 0.13 meV per atom in nine of ten, but about one magnetic run in fifty ended in another state."}, "notes": ["A learned potential took the relaxation's first steps, and DFT finished it. No distortion of lower symmetry was looked for, except any that an order of spins or orbitals brings, so the crystal may be unstable against one.", "The hull is built from a list of measured and predicted phases of these elements, in the same method. Most of those were relaxed by a learned potential and then loosely by DFT, which in a few left the potential's cell as it was.", "A label such as Cd1 counts that element's sites, in the structure's order.", "The formation energy is relative to hcp Cd, O₂ molecules and orthorhombic S₈.", "Our list of phases has no other structure of this formula, so none was compared.", "The gap of an oxide of Zn, Cd, In or tetravalent Sn in r²SCAN is often half the real one."], "caution": "Some of these results are doubtful; see the notes after them.", "values": {"formation_energy_eV_per_atom": -1.02, "energy_above_hull_meV_per_atom": 88, "cohesive_energy_eV_per_atom": 2.99, "band_gap_eV": 0.42, "gap_is_direct": true, "least_direct_gap_eV": 0.42, "density_g_per_cm3": 5.91, "volume_Å3_per_atom": 18.79, "magnetic_order": "none", "dimensions_of_bonding": 3, "is_polar": true, "nearest_neighbours_Å": {"Cd–O": 2.19, "Cd–S": 2.51}, "neighbours": {"Cd1": "3 O at 2.21 Å and 1 S at 2.53 Å [CdO₃S tetrahedron, angles 102 to 115°]", "Cd2": "3 O (1 at 2.21, 1 at 2.22 and 1 at 2.23 Å) and 1 S at 2.53 Å [CdO₃S, with angles of 101 to 119°]", "Cd3": "2 O at 2.19 Å (122° apart) and 2 S at 2.51 and 2.55 Å [CdO₂S₂ tetrahedron, angles 98 to 122°]", "O1": "4 Cd at 2.19 to 2.23 Å", "O2": "4 Cd (1 at 2.19 and 3 at 2.21 Å)", "S": "4 Cd (1 at 2.51, 2 at 2.53 and 1 at 2.55 Å)"}, "shortest_distances_of_other_pairs_Å": {"Cd–Cd": 3.41}, "lowest_mixture_of_other_formulas": [{"formula": "CdO", "space_group": "Fm-3m", "share_of_atoms": 0.667, "formation_energy_eV_per_atom": -1.257, "structure_is_from": "the Materials Project"}, {"formula": "CdS", "space_group": "P6_3mc", "share_of_atoms": 0.333, "formation_energy_eV_per_atom": -0.81, "structure_is_from": "the Materials Project"}], "energy_above_that_mixture_meV_per_atom": 88}, "structure": {"cell": {"a": 6.493, "b": 11.371, "c": 6.449, "beta": 108.76}, "sites": [["Cd", "4a", 0, 0.0804, 0], ["Cd", "4a", 0.0561, 0.2263, 0.5059], ["Cd", "4a", 0.0568, 0.3956, 0.0427], ["O", "4a", 0.4116, 0.2587, 0.6427], ["O", "4a", 0.4101, 0.4185, 0.1387], ["S", "4a", 0.4112, 0.0903, 0.1324]], "relaxed_in": "r²SCAN", "before_relaxation": {"source": "a calculated one from the Alexandria database", "space_group": "Cc", "cell": {"a": 6.594, "b": 11.521, "c": 6.556, "beta": 108.83}, "sites": [["Cd", "4a", 0, 0.0804, 0], ["Cd", "4a", 0.0507, 0.2291, 0.5051], ["Cd", "4a", 0.0535, 0.3966, 0.0397], ["O", "4a", 0.4085, 0.2581, 0.641], ["O", "4a", 0.4079, 0.418, 0.1379], ["S", "4a", 0.4084, 0.089, 0.133]]}}, "notes_on_the_results": {"notes": ["With a gap as narrow as this crystal's, r²SCAN can put the wrong valley lowest, as it does in Ge.", "Through their 3 O and 1 S, Cd1 and Cd2 each share corners with 12 Cd (Cd–O/S–Cd 101 to 118°). Through its 2 O and 2 S, Cd3 shares corners with 12 Cd (Cd–O/S–Cd 101 to 116°).", "The relaxed crystal is itself among the listed phases, one from Alexandria.", "No moments survive from a start with parallel spins.", "The band gap is direct, at Γ."]}, "run_times": {"relaxation_and_ground_state": ["The learned potential PET-MAD, first guess at the structure, which DFT may not use (12 atoms): 14 s on 4 vCPUs (AMD EPYC).", "r²SCAN single point, 3 runs (12 atoms): from 21 s to 55 s (both of those: 192 k-points) on 4 vCPUs, summing to 1.8 min.", "r²SCAN relaxation (12 atoms, 100 k-points, 4 steps): 28 s on 4 vCPUs (Intel Xeon Platinum 8488C).", "r²SCAN single point with band energies, 2 runs (12 atoms, 108 k-points): 20 s (bands at 5 k-points) and 32 s (bands at 193 k-points) on 4 vCPUs.", "Together these used 13 vCPU-minutes."]}}